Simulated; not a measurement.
{"material": "amorphous Hf₄₆Ti₃₀La₂₄ oxide", "family": "amorphous high-κ oxides", "design": {"base": "Hf", "second": "Ti", "second_percent": 30, "third": "La", "third_percent": 24, "fourth": null, "fourth_percent": 0, "nitrogen": 0}, "nominal_atomic_percent": {"Hf": 15.97, "La": 8.33, "O": 65.28, "Ti": 10.42}, "method": "One cell of this glass, which learned potentials quenched from the melt and DFT then relaxed. One cell's values scatter about the glass's. Springs kept the hot anions from pairing. So fast a quench leaves more disorder than a real glass has, and the composition may really crystallise or unmix. VASP then calculated the cells in r²SCAN+rVV10 at one k-point, without spin. A cell counts as relaxed if no force is over 0.15 eV/Å. A learned potential proposes how the ions follow a strain or a field, and directions in which it slides are pinned. That can leave one cell's modulus a fifth too high. The moduli are Voigt's averages, an upper bound. Neighbours are counted within 1.32 times the cation's usual distance to its three nearest anions, and their means are over the cations. The mean bond length averages each kind of bond's median. The formation energy is from the elements' crystals and molecules, whose runs had their own cutoff and k-meshes, with no correction. The electrons' responses are plain r²SCAN's. The spectrum is of independent electrons on a finer mesh, with the empty bands raised by HSE06's shift. Tauc's line is fitted where α is 30,000 to 200,000 per cm, and no gap is given where it ends well below the cells' lowest transitions. The index is at 633 nm, from ε∞ in a finite field, with that spectrum's dispersion.", "check_against_measurements": {"summary": "Against measurements on dense films and bulk glasses of oxides and oxynitrides, this method's mean error, and its root-mean-square error in a change, were: density 1% low and 5% (45 cases); Young's modulus 18% low and 21% (29 cases); index 1% high and 3% (34 cases); dielectric constant κ 3% low and 37% (76 cases); Tauc gap 13% low and 23% (31 cases, and 1 with no value). Over amorphous materials of all sorts, they were 1% high and 2% for 50 bond lengths, and 1% high and 13% for 53 coordination numbers. No formation energy or thermal conductivity was compared.", "properties": {"density": {"bar": "met", "least_change_taken_as_resolved": "12%"}, "Young's modulus": {"bar": "missed, with an error in a change of 21% (23% among films), against a bar of 11% and 64% for predicting no change", "least_change_taken_as_resolved": "26%"}, "refractive index": {"bar": "missed, with an error in a change of 4.1% among films, against a bar of 3.5% and 19% for predicting no change", "least_change_taken_as_resolved": "7%"}, "dielectric constant κ": {"bar": "missed, with an error in a change of 37% (45% among films), against a bar of 15% and 90% for predicting no change", "least_change_taken_as_resolved": "57%"}, "Tauc gap": {"bar": "missed, with an error in a change of 23%, against a bar of 9% and 39% for predicting no change", "least_change_taken_as_resolved": "26%"}, "mean bond length": {"bar": "missed, with an error in a change of 2.7% among films, against a bar of 2% and 22% for predicting no change", "least_change_taken_as_resolved": "4%"}, "mean coordination number": {"bar": "missed, with an error in a change of 13% (15% among films), against a bar of 10% and 69% for predicting no change", "least_change_taken_as_resolved": "17%"}}}, "atoms_in_the_cell": {"Hf": 16, "La": 8, "O": 64, "Ti": 10}, "density_g_per_cm3": 6.986, "youngs_modulus_gpa": 95.689, "mean_coordination": 6.059, "mean_bond_length_angstrom": 2.16, "formation_energy_ev_per_atom": -3.613, "static_dielectric_constant": 22.035, "refractive_index": 2.114, "tauc_gap_ev": 4.383, "bulk_modulus_gpa": 98.354, "shear_modulus_gpa": 35.762, "electronic_dielectric_constant": 4.308, "hse06_gap_between_levels_at_gamma_ev": 4.206, "failures": [], "structure_from_the_learned_potential": {"cubic_cell_side_angstrom": 10.916, "positions_angstrom": {"Hf": [[1.784, 9.756, 6.973], [7.974, 6.342, 5.227], [0.219, 3.006, 7.479], [3.567, 8.354, 9.405], [3.437, 2.142, 7.154], [8.224, 2.711, 4.908], [1.619, 0.703, 9.734], [0.085, 1.264, 1.756], [9.684, 8.805, 6.475], [2.893, 4.795, 8.863], [5.719, 5.844, 9.951], [7.063, 9.451, 4.896], [5.343, 3.914, 5.401], [0.581, 6.235, 6.049], [9.979, 4.804, 2.989], [10.802, 3.419, 10.537]], "La": [[5.739, 7.728, 1.981], [2.274, 9.274, 1.51], [4.518, 7.159, 6.025], [6.997, 3.452, 1.381], [4.292, 0.817, 3.49], [5.383, 0.378, 10.902], [7.79, 2.375, 8.48], [9.674, 8.374, 2.701]], "O": [[0.708, 10.775, 0.408], [10.298, 6.582, 9.561], [3.223, 10.257, 10.267], [7.26, 4.676, 9.19], [2.545, 10.507, 5.167], [1.548, 2.254, 0.294], [4.132, 5.332, 4.422], [9.956, 4.974, 0.776], [1.619, 2.489, 6.039], [6.559, 1.138, 1.944], [3.973, 4.103, 7.158], [2.869, 2.854, 3.549], [7.378, 7.174, 9.295], [7.403, 10.738, 7.775], [2.203, 2.846, 8.72], [0.786, 9.128, 3.424], [4.337, 4.399, 10.106], [1.412, 4.939, 10.462], [7.258, 9.5, 2.802], [0.626, 6.37, 2.259], [7.488, 0.745, 4.476], [0.058, 1.461, 3.998], [4.153, 2.176, 1.374], [8.551, 6.288, 3.067], [2.498, 0.473, 7.825], [0.655, 4.717, 4.478], [6.911, 2.981, 6.408], [0.929, 9.835, 8.874], [9.574, 2.421, 6.45], [3.345, 8.653, 7.406], [1.824, 7.619, 10.201], [4.491, 2.036, 5.492], [10.865, 1.731, 9.019], [0.533, 7.94, 7.22], [0.678, 3.314, 2.324], [1.09, 4.921, 7.463], [8.986, 4.621, 4.904], [4.793, 7.61, 10.764], [9.781, 4.016, 8.867], [9.075, 6.103, 7.106], [9.037, 9.58, 4.708], [10.616, 8.189, 0.477], [2.206, 6.853, 5.19], [6.314, 5.669, 0.907], [3.061, 4.937, 1.895], [6.446, 3.445, 3.834], [1.938, 0.435, 2.693], [9.65, 2.184, 0.543], [5.5, 9.326, 8.751], [8.913, 3.051, 2.916], [5.332, 10.038, 5.754], [9.585, 10.83, 2.211], [3.477, 7.48, 2.81], [7.336, 9.677, 10.717], [6.318, 5.602, 6.083], [4.49, 9.959, 1.939], [9.337, 8.984, 8.599], [0.082, 10.329, 6.037], [5.031, 1.263, 8.197], [4.116, 6.477, 8.503], [7.687, 8.237, 6.426], [6.375, 7.614, 4.346], [9.993, 7.26, 5.09], [6.736, 2.149, 10.415]], "Ti": [[7.469, 9.047, 9.131], [0.42, 6.274, 0.411], [8.747, 5.795, 8.798], [2.748, 5.999, 3.403], [10.877, 8.4, 9.581], [0.97, 10.678, 4.289], [5.644, 10.639, 7.478], [1.22, 2.923, 4.24], [2.714, 3.203, 1.641], [7.888, 0.294, 2.738]]}}, "structure_relaxed_by_dft": {"cubic_cell_side_angstrom": 10.914, "positions_angstrom": {"Hf": [[1.788, 9.759, 6.972], [7.968, 6.345, 5.221], [0.214, 3.001, 7.478], [3.584, 8.354, 9.394], [3.428, 2.153, 7.155], [8.221, 2.709, 4.905], [1.621, 0.708, 9.738], [0.073, 1.266, 1.757], [9.696, 8.79, 6.472], [2.885, 4.807, 8.85], [5.718, 5.85, 9.946], [7.067, 9.466, 4.919], [5.349, 3.911, 5.411], [0.567, 6.225, 6.054], [9.981, 4.806, 2.997], [10.798, 3.425, 10.524]], "La": [[5.741, 7.698, 2.005], [2.285, 9.272, 1.5], [4.519, 7.159, 6.009], [7.023, 3.447, 1.372], [4.32, 0.82, 3.482], [5.399, 0.349, 10.905], [7.782, 2.363, 8.481], [9.685, 8.361, 2.709]], "O": [[0.696, 10.777, 0.401], [10.269, 6.59, 9.584], [3.219, 10.261, 10.255], [7.263, 4.676, 9.191], [2.562, 10.509, 5.17], [1.525, 2.256, 0.304], [4.137, 5.318, 4.412], [9.938, 4.969, 0.785], [1.62, 2.49, 6.038], [6.541, 1.138, 1.959], [3.959, 4.12, 7.146], [2.869, 2.834, 3.547], [7.374, 7.172, 9.272], [7.375, 10.726, 7.743], [2.2, 2.854, 8.729], [0.807, 9.116, 3.424], [4.325, 4.412, 10.1], [1.396, 4.95, 10.459], [7.25, 9.491, 2.809], [0.581, 6.353, 2.278], [7.477, 0.733, 4.471], [0.069, 1.449, 3.993], [4.141, 2.166, 1.353], [8.531, 6.289, 3.075], [2.481, 0.489, 7.818], [0.644, 4.715, 4.495], [6.911, 2.983, 6.411], [0.91, 9.858, 8.86], [9.574, 2.407, 6.438], [3.388, 8.699, 7.4], [1.822, 7.631, 10.165], [4.483, 2.039, 5.494], [10.864, 1.741, 9.021], [0.552, 7.935, 7.23], [0.67, 3.311, 2.34], [1.084, 4.917, 7.468], [8.983, 4.618, 4.908], [4.803, 7.613, 10.766], [9.773, 4.02, 8.852], [9.105, 6.125, 7.095], [9.038, 9.574, 4.709], [10.645, 8.192, 0.492], [2.207, 6.843, 5.201], [6.319, 5.66, 0.9], [3.02, 4.936, 1.909], [6.445, 3.437, 3.829], [1.942, 0.434, 2.677], [9.64, 2.199, 0.545], [5.509, 9.327, 8.775], [8.928, 3.034, 2.927], [5.323, 10.049, 5.747], [9.579, 10.819, 2.205], [3.481, 7.475, 2.82], [7.361, 9.683, 10.693], [6.321, 5.603, 6.088], [4.505, 9.939, 1.937], [9.348, 8.996, 8.587], [0.096, 10.309, 6.018], [5.022, 1.267, 8.207], [4.116, 6.488, 8.492], [7.692, 8.238, 6.438], [6.371, 7.622, 4.37], [10.0, 7.256, 5.077], [6.747, 2.125, 10.418]], "Ti": [[7.476, 9.042, 9.105], [0.395, 6.274, 0.412], [8.746, 5.791, 8.788], [2.745, 6.001, 3.421], [10.892, 8.419, 9.584], [0.998, 10.672, 4.281], [5.607, 10.635, 7.481], [1.218, 2.918, 4.243], [2.709, 3.196, 1.644], [7.881, 0.285, 2.731]]}}, "run_times": ["melt and quench on the learned potential PET-MAD-S 1.6 (with VASP's single points, to correct its pressure), 6 runs (98 to 103 atoms): 8,636 to 11,924 s each on 4 vCPUs (AMD EPYC).", "r²SCAN+rVV10 relaxation in VASP, 6 runs (98 to 103 atoms): 312 to 4,009 s each on 16 vCPUs (AMD EPYC, Intel Xeon).", "r²SCAN response to a field in VASP, 4 runs (98 to 101 atoms): 1,166 to 2,893 s each on 16 vCPUs (AMD EPYC, Intel Xeon).", "r²SCAN+rVV10 force constants in VASP, 4 runs (98 to 101 atoms): 1,173 to 1,312 s each on 16 vCPUs (AMD EPYC, Intel Xeon).", "r²SCAN+rVV10 elastic constants in VASP, 6 runs (98 to 103 atoms): 1,326 to 4,467 s each on 16 vCPUs (AMD EPYC, Intel Xeon).", "HSE06 levels in VASP, 4 runs (98 to 101 atoms): 248 to 572 s each on 16 vCPUs (AMD EPYC, Intel Xeon).", "r²SCAN optical spectrum in VASP, 4 runs (98 to 101 atoms): 967 to 1,443 s each on 16 vCPUs (AMD EPYC, Intel Xeon)."]}